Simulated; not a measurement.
{"formula": "CaHAt2", "space_group": "P-1", "property": "electric field gradients and quadrupole couplings", "method": {"name": "r²SCAN+rVV10", "program": "dft", "known_error": "In our tests on 74 crystals, 83 quadrupole couplings of various elements lay typically 10% from the measured ones, and within 25% four times in five, though small ones can be far off."}, "notes": ["The gradients are for atoms at rest. Vzz is the tensor's principal value of largest size. A coupling is the size of eQVzz/h, for the isotope's tabulated quadrupole moment Q (Stone, IAEA, INDC(NDS)-0833, 2021). A site's number counts its element's sites in the structure's order.", "Spin–orbit coupling is left out, which can move the gradients at and beside At. In our tests it moved some heavy elements' by next to nothing, and Bi's in Bi₂Se₃ by over half.", "We haven't compared a gradient at At1 and At2 with measurement, so the known error doesn't cover it.", "Our tests had no ²H.", "The remaining notes are on the crystal's structure and ground state.", "Nearly all the compounds of At from which the hull is built are copies of like elements' compounds, so a missing competing phase is likelier than usual.", "Spin–orbit coupling, left out unless a result names it, is strong in At. In our r²SCAN tests it raised four astatides' formation energies by 0.2 eV per At atom, lowered KAtF₄'s by as much, and narrowed the astatides' gaps by up to 0.9 eV.", "The gap in r²SCAN+rVV10 is typically 20 to 30% too narrow, by our tests.", "With spin–orbit coupling a gap in r²SCAN+rVV10 is usually too narrow, so it needn't be nearer the real one than the gap without."], "caution": "Some of these results are doubtful; see the notes after them.", "values": {"sites": {"Ca": {"Vzz_1e21_V_per_m2": 0.157, "asymmetry": 0.19, "Vzz_axis": "at 49° to its shortest bond (to At)", "isotope": "43Ca", "quadrupole_coupling_size_MHz": 0.155, "highest_NQR_line_MHz": 0.033}, "H": {"Vzz_1e21_V_per_m2": 3.23, "asymmetry": 0.01, "isotope": "2H", "quadrupole_coupling_size_MHz": 0.223, "highest_NQR_line_MHz": 0.168}, "At1": {"Vzz_1e21_V_per_m2": -3.06, "asymmetry": 0.25}, "At2": {"Vzz_1e21_V_per_m2": 3.2, "asymmetry": 0.88}}}, "structure": {"cell": {"a": 4.588, "b": 7.972, "c": 9.023, "alpha": 116.78, "beta": 104.64, "gamma": 90.07}, "sites": [["Ca", "2i", 0.2448, 0.2461, 0.4912], ["H", "2i", 0.0584, 0.0296, -0.0033], ["At", "2i", 0.132, 0.4704, 0.2625], ["At", "2i", 0.371, 0.0487, 0.7407]], "relaxed_in": "r²SCAN+rVV10", "starting_structure": "a guess, made by putting other elements into another crystal's structure, with its cell estimated from like compounds, by learned potentials and a fit to DFT's volumes"}, "ground_state": {"method": "r²SCAN+rVV10", "program": "dft", "energy_above_hull_meV_per_atom": 22, "magnetic_order": "none"}, "notes_on_the_results": {"notes": ["Where the asymmetry is near 1, Vzz's sign and axis say little."]}, "run_times": {"this_property": ["r²SCAN+rVV10 single point with electric field gradients (8 atoms, 144 k-points): 13 s on 16 vCPUs (Intel Xeon)."]}}